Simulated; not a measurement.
{"material": "amorphous Hf₀.₉Sc₀.₁O₁.₉₅ on AlGaAs₂", "family": "amorphous insulators on silicon, germanium and other cubic channels", "design": {"channel": "AlGaAs2", "host": "Hf", "guest": "Sc", "share": 0.1, "nitrogen": 0}, "what": "one periodic stack of amorphous Hf₀.₉Sc₀.₁O₁.₉₅ and AlGaAs₂(001), with two interfaces", "formula": "Al24Ga24Hf39Sc4As40O96", "method": "A stack is periodic, with two abrupt interfaces on AlGaAs₂(001), and has no native oxide, interlayer, hydrogen or fixed charge. Both of the channel's faces end in Al and Ga. The insulator has just enough extra anions to take the electrons of the faces' cut bonds. The channel is an unstrained, ordered cell of eight atoms, and not a random alloy. The insulator was melted and quenched between the faces by the learned potential PET-MAD, with every mass set to 25 u, under restraints that keep the channel whole, its back bonds free of anions, the anions apart and the film unpolarised. Then r²SCAN relaxed it for up to about eight steps at one k-point, with the channel's inner planes held, and lined up the two sides by the potentials at their atoms. The insulator's edges are medians over 6 cells of the glass alone, which PET-MAD quenched and r²SCAN relaxed. They are from PBE0 with 1/ε∞ of exact exchange, in one snapshot of PET-MAD's zero-point and 300 K vibrations. The channel's edges are HSE06's at r²SCAN's lattice, with the valence edge raised as spin–orbit coupling raises r²SCAN's. The code is our DFT code, but for the channel's lattice and spin–orbit shift and the glass's ε∞, which are VASP's.", "check_against_measurements": {"summary": "This method failed its check, against internal photoemission from one group on 12 channels and photoemission from seven groups on silicon. Between channels, a change in the insulator's conduction edge over the channel's valence edge was 0.68 eV off (root mean square), where 0.5 was allowed and predicting no change gives 0.70. A change of insulator was 0.69 eV off for electrons, against 0.64, and 0.87 for holes, against 0.92. Without silica, both were about twice as far off as predicting no change. Against internal photoemission, the conduction edges of insulators other than silica lay 0.5 eV too low on silicon, on average, and 0.5 eV too high on germanium. Barriers for holes were 0.7 eV too high on average, and Al₂O₃'s and HfO₂'s on silicon 0.9 to 2.3 eV too high. Nine of the alloy channels weren't compared, SiGe among them. The channel's gap, which the barrier for electrons subtracts, is unchecked, as are the density, the permittivity and the bonds.", "properties": {}}, "caveats": ["The potential feels no long-range field, and it sets where the ions near the interface end up, and so the interface's dipole. Melting eight pairs again in r²SCAN moved their mean barriers by up to 0.7 eV, and the standard errors leave that out.", "A stack has a gap if r²SCAN gives it over 0.3 eV at its one k-point. The others are averaged in, and the mean is unsound if they are the majority.", "By our own rule, a cell is partly crystallised if its cations' strongest Bragg peak is over half a perfect crystal's. Glassy ones have 0.15 to 0.4 of it, and some lie between.", "The hybrid's gaps of these glasses can miss those of real films by about 2 eV either way. Silica's is 9.9 eV against a measured 8.9 (Afanas'ev and Stesmans, 2000)."], "this_stack": {"electron_barrier_ev": 1.244, "hole_barrier_ev": 3.082, "r2scan_gap_at_one_k_point_ev": 2.04}, "mean_of_all_stacks": {"electron_barrier_ev": 1.305, "hole_barrier_ev": 3.021, "percent_with_a_gap": 100.0}, "partly_crystallised": false, "strongest_bragg_peak_of_the_cations": 0.273, "mean_atom_of_the_channel_faces": {"bonds_to_insulator_anions": 2.0, "bonds_to_insulator_cations": 0.0, "bonds_along_the_face": 0.0, "share_with_under_four_bonds": 0.062}, "largest_force_left_ev_angstrom": 0.035, "quench_ps": 13.8, "structure_from_learned_potential": {"lattice_angstrom": [[11.347, 0.0, 0.0], [0.0, 11.347, 0.0], [0.0, 0.0, 30.649]], "sites_fractional": [["Al", 0.9702, 0.9794, 0.4789], ["Ga", 0.2698, 0.2886, 0.4597], ["Al", 0.0036, 0.4727, 0.4773], ["Ga", 0.1958, 0.702, 0.453], ["Al", 0.5401, 0.0603, 0.4639], ["Ga", 0.7612, 0.2721, 0.4572], ["Al", 0.4738, 0.4907, 0.4598], ["Ga", 0.7735, 0.7688, 0.4559], ["As", 0.1177, 0.3793, 0.417], ["As", 0.3825, 0.1386, 0.4171], ["As", 0.1144, 0.8831, 0.4233], ["As", 0.3693, 0.6304, 0.4144], ["As", 0.6213, 0.3867, 0.4147], ["As", 0.885, 0.1232, 0.4216], ["As", 0.6244, 0.8905, 0.4197], ["As", 0.8858, 0.6164, 0.4193], ["Al", 0.0013, 0.2477, 0.3715], ["Ga", 0.2522, 0.0015, 0.3738], ["Al", 0.9987, 0.7501, 0.3722], ["Ga", 0.2464, 0.4989, 0.3693], ["Al", 0.5041, 0.2543, 0.3688], ["Ga", 0.7547, 0.0059, 0.3717], ["Al", 0.5028, 0.7595, 0.3714], ["Ga", 0.7552, 0.5086, 0.3707], ["As", 0.1246, 0.125, 0.324], ["As", 0.3754, 0.375, 0.324], ["As", 0.1246, 0.625, 0.324], ["As", 0.3754, 0.875, 0.324], ["As", 0.6246, 0.125, 0.324], ["As", 0.8754, 0.375, 0.324], ["As", 0.6246, 0.625, 0.324], ["As", 0.8754, 0.875, 0.324], ["Al", 0.0, 0.0, 0.2777], ["Ga", 0.25, 0.25, 0.2777], ["Al", 0.0, 0.5, 0.2777], ["Ga", 0.25, 0.75, 0.2777], ["Al", 0.5, 0.0, 0.2777], ["Ga", 0.75, 0.25, 0.2777], ["Al", 0.5, 0.5, 0.2777], ["Ga", 0.75, 0.75, 0.2777], ["As", 0.1246, 0.375, 0.2314], ["As", 0.3754, 0.125, 0.2314], ["As", 0.1246, 0.875, 0.2314], ["As", 0.3754, 0.625, 0.2314], ["As", 0.6246, 0.375, 0.2314], ["As", 0.8754, 0.125, 0.2314], ["As", 0.6246, 0.875, 0.2314], ["As", 0.8754, 0.625, 0.2314], ["Al", 0.0, 0.25, 0.1851], ["Ga", 0.25, 0.0, 0.1851], ["Al", 0.0, 0.75, 0.1851], ["Ga", 0.25, 0.5, 0.1851], ["Al", 0.5, 0.25, 0.1851], ["Ga", 0.75, 0.0, 0.1851], ["Al", 0.5, 0.75, 0.1851], ["Ga", 0.75, 0.5, 0.1851], ["As", 0.1246, 0.125, 0.1388], ["As", 0.3754, 0.375, 0.1388], ["As", 0.1246, 0.625, 0.1388], ["As", 0.3754, 0.875, 0.1388], ["As", 0.6246, 0.125, 0.1388], ["As", 0.8754, 0.375, 0.1388], ["As", 0.6246, 0.625, 0.1388], ["As", 0.8754, 0.875, 0.1388], ["Al", 0.0048, 0.9973, 0.093], ["Ga", 0.2615, 0.2427, 0.0893], ["Al", 0.0033, 0.4984, 0.0914], ["Ga", 0.2487, 0.753, 0.0921], ["Al", 0.4995, 0.0017, 0.0925], ["Ga", 0.7476, 0.2523, 0.0928], ["Al", 0.5024, 0.4962, 0.0922], ["Ga", 0.7492, 0.7523, 0.0925], ["As", 0.1329, 0.3685, 0.0442], ["As", 0.3991, 0.1265, 0.0402], ["As", 0.1316, 0.8854, 0.0444], ["As", 0.3866, 0.6326, 0.0495], ["As", 0.6215, 0.3694, 0.0433], ["As", 0.8776, 0.1232, 0.0496], ["As", 0.617, 0.8715, 0.047], ["As", 0.8797, 0.6349, 0.0464], ["Al", 0.9756, 0.2672, 0.0036], ["Ga", 0.2865, 0.9837, 0.997], ["Al", 0.0287, 0.7381, 0.0014], ["Ga", 0.2486, 0.5225, 0.008], ["Al", 0.5531, 0.2207, 0.9863], ["Ga", 0.7369, 0.0059, 0.0072], ["Al", 0.481, 0.7678, 0.9955], ["Ga", 0.7634, 0.4923, 0.0064], ["O", 0.6343, 0.7237, 0.7443], ["O", 0.8571, 0.3859, 0.4888], ["O", 0.4256, 0.0849, 0.7891], ["O", 0.8183, 0.9221, 0.7405], ["Hf", 0.1498, 0.114, 0.6772], ["O", 0.9457, 0.2701, 0.7671], ["Hf", 0.5875, 0.1741, 0.5489], ["O", 0.8822, 0.3824, 0.9899], ["O", 0.7202, 0.2958, 0.5625], ["O", 0.137, 0.6335, 0.9892], ["O", 0.572, 0.77, 0.8766], ["O", 0.5033, 0.4643, 0.7615], ["Hf", 0.5915, 0.7625, 0.8143], ["Hf", 0.3973, 0.4659, 0.5523], ["O", 0.3265, 0.037, 0.6821], ["Sc", 0.8676, 0.7693, 0.5514], ["O", 0.6262, 0.2847, 0.8257], ["Hf", 0.885, 0.8371, 0.9075], ["O", 0.804, 0.6894, 0.8902], ["O", 0.716, 0.7156, 0.5087], ["O", 0.7784, 0.7679, 0.8039], ["O", 0.3841, 0.3706, 0.8462], ["O", 0.1925, 0.1174, 0.7476], ["O", 0.9288, 0.3023, 0.6005], ["Hf", 0.5603, 0.3534, 0.7107], ["O", 0.7981, 0.5965, 0.6858], ["O", 0.8058, 0.4517, 0.8659], ["Hf", 0.3776, 0.3984, 0.9112], ["O", 0.6766, 0.1296, 0.9697], ["O", 0.0544, 0.7742, 0.5639], ["Hf", 0.0888, 0.1769, 0.796], ["Hf", 0.8345, 0.1746, 0.7254], ["O", 0.7846, 0.9835, 0.8743], ["O", 0.0071, 0.7553, 0.9439], ["O", 0.278, 0.3541, 0.5874], ["Hf", 0.6347, 0.6267, 0.9091], ["O", 0.9981, 0.0235, 0.8032], ["O", 0.9261, 0.6343, 0.7682], ["O", 0.1714, 0.6465, 0.7755], ["O", 0.8472, 0.3156, 0.6828], ["O", 0.9892, 0.0836, 0.7081], ["O", 0.5194, 0.5, 0.8916], ["O", 0.2421, 0.881, 0.8062], ["O", 0.1702, 0.1553, 0.6055], ["O", 0.1724, 0.1058, 0.8499], ["Hf", 0.4015, 0.9098, 0.5554], ["Hf", 0.0946, 0.602, 0.5572], ["O", 0.8788, 0.8589, 0.4902], ["O", 0.7124, 0.7266, 0.5943], ["Hf", 0.9209, 0.9379, 0.6713], ["O", 0.978, 0.2193, 0.9475], ["O", 0.8696, 0.9016, 0.6055], ["O", 0.9966, 0.2793, 0.8535], ["O", 0.3759, 0.8628, 0.977], ["Hf", 0.4832, 0.1213, 0.6634], ["O", 0.2154, 0.8583, 0.7135], ["Hf", 0.3116, 0.9827, 0.7575], ["O", 0.4296, 0.6877, 0.7995], ["O", 0.2381, 0.5572, 0.8661], ["O", 0.1812, 0.7712, 0.8796], ["O", 0.4226, 0.7712, 0.5192], ["Hf", 0.6184, 0.8973, 0.7175], ["Hf", 0.5722, 0.697, 0.5425], ["O", 0.3103, 0.6643, 0.6941], ["O", 0.547, 0.9503, 0.6571], ["Sc", 0.0989, 0.9556, 0.575], ["Hf", 0.7702, 0.2263, 0.624], ["Hf", 0.1116, 0.3297, 0.6072], ["Hf", 0.648, 0.6068, 0.6386], ["Hf", 0.5935, 0.124, 0.7852], ["O", 0.5733, 0.8751, 0.5684], ["O", 0.7936, 0.2479, 0.8936], ["O", 0.7474, 0.8355, 0.674], ["Hf", 0.002, 0.4605, 0.7676], ["O", 0.266, 0.5775, 0.5593], ["O", 0.9811, 0.7804, 0.6984], ["O", 0.0765, 0.9755, 0.643], ["O", 0.4448, 0.8736, 0.7342], ["O", 0.4262, 0.2529, 0.7025], ["Hf", 0.1318, 0.4125, 0.8554], ["O", 0.4495, 0.1098, 0.5985], ["O", 0.7492, 0.5078, 0.9457], ["O", 0.9016, 0.5964, 0.5475], ["O", 0.0409, 0.4252, 0.535], ["O", 0.7777, 0.482, 0.6146], ["O", 0.956, 0.8364, 0.8476], ["Hf", 0.3685, 0.8323, 0.6712], ["Hf", 0.1478, 0.6305, 0.9216], ["Hf", 0.5347, 0.4365, 0.8258], ["O", 0.2167, 0.0688, 0.9526], ["O", 0.5264, 0.569, 0.5902], ["O", 0.0125, 0.5272, 0.8298], ["Hf", 0.912, 0.4738, 0.661], ["O", 0.1102, 0.2868, 0.6691], ["O", 0.6488, 0.1642, 0.4853], ["Hf", 0.1251, 0.1541, 0.912], ["O", 0.3565, 0.4154, 0.4848], ["O", 0.462, 0.293, 0.5478], ["O", 0.222, 0.2207, 0.5091], ["O", 0.9981, 0.0169, 0.9041], ["Hf", 0.2663, 0.7046, 0.8244], ["O", 0.5258, 0.7298, 0.6695], ["O", 0.8001, 0.0846, 0.6659], ["O", 0.3294, 0.845, 0.6101], ["O", 0.6138, 0.2574, 0.653], ["O", 0.2544, 0.0036, 0.5483], ["O", 0.046, 0.5066, 0.6167], ["O", 0.5982, 0.075, 0.7219], ["Sc", 0.4789, 0.6272, 0.7249], ["O", 0.1021, 0.6059, 0.4878], ["Hf", 0.6903, 0.9093, 0.6147], ["O", 0.7849, 0.1234, 0.7953], ["Hf", 0.8237, 0.7304, 0.7311], ["O", 0.8279, 0.446, 0.7866], ["Hf", 0.8386, 0.6017, 0.8281], ["O", 0.0391, 0.5251, 0.707], ["O", 0.1438, 0.3604, 0.7925], ["O", 0.6308, 0.9424, 0.7941], ["Hf", 0.8338, 0.0951, 0.9215], ["O", 0.6502, 0.589, 0.8281], ["O", 0.5544, 0.508, 0.6812], ["O", 0.2879, 0.5224, 0.9478], ["O", 0.4683, 0.2917, 0.9476], ["O", 0.5718, 0.6824, 0.9636], ["Hf", 0.1426, 0.6963, 0.7159], ["Hf", 0.3049, 0.1793, 0.5609], ["O", 0.8202, 0.9402, 0.9592], ["Hf", 0.8599, 0.422, 0.5551], ["O", 0.478, 0.0491, 0.5165], ["Hf", 0.835, 0.9453, 0.8094], ["O", 0.2099, 0.3133, 0.9047], ["O", 0.5239, 0.546, 0.5091], ["O", 0.0107, 0.0271, 0.5294], ["O", 0.6937, 0.083, 0.5918], ["Hf", 0.8787, 0.3967, 0.9218], ["O", 0.0348, 0.4917, 0.9128], ["Hf", 0.8142, 0.2994, 0.8253], ["Sc", 0.1063, 0.9317, 0.8496], ["O", 0.6815, 0.2663, 0.7457]]}, "structure_after_r2scan": {"lattice_angstrom": [[11.347, 0.0, 0.0], [0.0, 11.347, 0.0], [0.0, 0.0, 30.649]], "sites_fractional": [["Al", 0.9642, 0.9712, 0.4775], ["Ga", 0.2645, 0.2794, 0.4586], ["Al", 0.995, 0.4695, 0.4746], ["Ga", 0.1934, 0.6983, 0.4538], ["Al", 0.5328, 0.0533, 0.4628], ["Ga", 0.7537, 0.2643, 0.4563], ["Al", 0.4665, 0.4836, 0.4586], ["Ga", 0.7666, 0.7631, 0.4552], ["As", 0.1143, 0.3748, 0.4165], ["As", 0.3786, 0.1342, 0.416], ["As", 0.1124, 0.878, 0.4231], ["As", 0.3646, 0.6269, 0.4143], ["As", 0.6174, 0.3827, 0.4144], ["As", 0.8802, 0.1184, 0.4213], ["As", 0.6201, 0.8861, 0.4192], ["As", 0.8802, 0.6127, 0.4188], ["Al", 0.9975, 0.2441, 0.3712], ["Ga", 0.2493, 0.9981, 0.3732], ["Al", 0.9964, 0.7467, 0.372], ["Ga", 0.243, 0.4955, 0.3691], ["Al", 0.5009, 0.2513, 0.3684], ["Ga", 0.7512, 0.0026, 0.3713], ["Al", 0.4994, 0.7555, 0.3712], ["Ga", 0.7515, 0.5042, 0.3701], ["As", 0.1246, 0.125, 0.324], ["As", 0.3754, 0.375, 0.324], ["As", 0.1246, 0.625, 0.324], ["As", 0.3754, 0.875, 0.324], ["As", 0.6246, 0.125, 0.324], ["As", 0.8754, 0.375, 0.324], ["As", 0.6246, 0.625, 0.324], ["As", 0.8754, 0.875, 0.324], ["Al", 0.0, 0.0, 0.2777], ["Ga", 0.25, 0.25, 0.2777], ["Al", 0.0, 0.5, 0.2777], ["Ga", 0.25, 0.75, 0.2777], ["Al", 0.5, 0.0, 0.2777], ["Ga", 0.75, 0.25, 0.2777], ["Al", 0.5, 0.5, 0.2777], ["Ga", 0.75, 0.75, 0.2777], ["As", 0.1246, 0.375, 0.2314], ["As", 0.3754, 0.125, 0.2314], ["As", 0.1246, 0.875, 0.2314], ["As", 0.3754, 0.625, 0.2314], ["As", 0.6246, 0.375, 0.2314], ["As", 0.8754, 0.125, 0.2314], ["As", 0.6246, 0.875, 0.2314], ["As", 0.8754, 0.625, 0.2314], ["Al", 0.0, 0.25, 0.1851], ["Ga", 0.25, 0.0, 0.1851], ["Al", 0.0, 0.75, 0.1851], ["Ga", 0.25, 0.5, 0.1851], ["Al", 0.5, 0.25, 0.1851], ["Ga", 0.75, 0.0, 0.1851], ["Al", 0.5, 0.75, 0.1851], ["Ga", 0.75, 0.5, 0.1851], ["As", 0.1246, 0.125, 0.1388], ["As", 0.3754, 0.375, 0.1388], ["As", 0.1246, 0.625, 0.1388], ["As", 0.3754, 0.875, 0.1388], ["As", 0.6246, 0.125, 0.1388], ["As", 0.8754, 0.375, 0.1388], ["As", 0.6246, 0.625, 0.1388], ["As", 0.8754, 0.875, 0.1388], ["Al", 0.0059, 0.9953, 0.0929], ["Ga", 0.2616, 0.2416, 0.0899], ["Al", 0.0035, 0.4971, 0.0912], ["Ga", 0.2496, 0.7511, 0.0922], ["Al", 0.5001, 0.0003, 0.0923], ["Ga", 0.7487, 0.2504, 0.0929], ["Al", 0.5035, 0.4946, 0.092], ["Ga", 0.7508, 0.75, 0.0929], ["As", 0.1315, 0.3644, 0.0439], ["As", 0.3965, 0.124, 0.04], ["As", 0.1312, 0.8809, 0.0437], ["As", 0.3855, 0.6292, 0.0489], ["As", 0.6203, 0.3641, 0.043], ["As", 0.8761, 0.1182, 0.0493], ["As", 0.6161, 0.8659, 0.0474], ["As", 0.8789, 0.6317, 0.0455], ["Al", 0.974, 0.2614, 0.0037], ["Ga", 0.2859, 0.978, 0.9969], ["Al", 0.0287, 0.7324, 0.0007], ["Ga", 0.248, 0.5172, 0.0075], ["Al", 0.551, 0.2135, 0.9865], ["Ga", 0.7352, 0.9999, 0.0076], ["Al", 0.4805, 0.7636, 0.9955], ["Ga", 0.7627, 0.4865, 0.0066], ["O", 0.6294, 0.7116, 0.7437], ["O", 0.8485, 0.3795, 0.4868], ["O", 0.4205, 0.0716, 0.7889], ["O", 0.8117, 0.9086, 0.7404], ["Hf", 0.145, 0.0963, 0.6777], ["O", 0.9442, 0.2577, 0.7665], ["Hf", 0.5797, 0.1639, 0.5482], ["O", 0.8812, 0.3769, 0.9898], ["O", 0.7157, 0.2825, 0.5607], ["O", 0.138, 0.6292, 0.9884], ["O", 0.5684, 0.7577, 0.8758], ["O", 0.4959, 0.4496, 0.7612], ["Hf", 0.5875, 0.7507, 0.8139], ["Hf", 0.3885, 0.4545, 0.551], ["O", 0.3221, 0.0214, 0.6817], ["Sc", 0.8591, 0.7587, 0.5503], ["O", 0.6214, 0.2737, 0.8243], ["Hf", 0.8795, 0.8271, 0.9075], ["O", 0.7987, 0.6792, 0.8899], ["O", 0.706, 0.7086, 0.5074], ["O", 0.7736, 0.7576, 0.8043], ["O", 0.3803, 0.3596, 0.8459], ["O", 0.1875, 0.1012, 0.7473], ["O", 0.925, 0.2894, 0.5991], ["Hf", 0.5477, 0.3397, 0.7099], ["O", 0.79, 0.591, 0.683], ["O", 0.8006, 0.4403, 0.866], ["Hf", 0.374, 0.3871, 0.9111], ["O", 0.6751, 0.1228, 0.9698], ["O", 0.0445, 0.7644, 0.5626], ["Hf", 0.0864, 0.1649, 0.796], ["Hf", 0.8316, 0.1697, 0.7245], ["O", 0.782, 0.9751, 0.8738], ["O", 0.0041, 0.7465, 0.9431], ["O", 0.2658, 0.3422, 0.5857], ["Hf", 0.6301, 0.6162, 0.9097], ["O", 0.9935, 0.0129, 0.803], ["O", 0.9145, 0.6188, 0.7671], ["O", 0.1631, 0.6377, 0.7746], ["O", 0.8435, 0.3094, 0.6822], ["O", 0.9833, 0.0695, 0.7079], ["O", 0.5153, 0.4899, 0.8912], ["O", 0.237, 0.8694, 0.8055], ["O", 0.1592, 0.1426, 0.605], ["O", 0.1681, 0.0949, 0.8497], ["Hf", 0.3938, 0.9003, 0.5545], ["Hf", 0.0863, 0.5915, 0.5555], ["O", 0.8733, 0.8504, 0.4892], ["O", 0.7017, 0.715, 0.5939], ["Hf", 0.9135, 0.9279, 0.671], ["O", 0.9744, 0.2115, 0.9475], ["O", 0.8605, 0.8932, 0.6042], ["O", 0.9925, 0.2678, 0.8532], ["O", 0.3772, 0.8596, 0.9764], ["Hf", 0.477, 0.108, 0.662], ["O", 0.2087, 0.8461, 0.7125], ["Hf", 0.3079, 0.9688, 0.7571], ["O", 0.4242, 0.6754, 0.7988], ["O", 0.2322, 0.5474, 0.8646], ["O", 0.1776, 0.7611, 0.8787], ["O", 0.4136, 0.7621, 0.518], ["Hf", 0.6127, 0.8863, 0.7175], ["Hf", 0.5631, 0.6877, 0.5413], ["O", 0.3042, 0.6507, 0.6938], ["O", 0.5392, 0.9358, 0.6567], ["Sc", 0.086, 0.9469, 0.574], ["Hf", 0.7623, 0.2194, 0.6232], ["Hf", 0.1055, 0.3149, 0.6105], ["Hf", 0.6377, 0.5915, 0.6366], ["Hf", 0.5878, 0.1118, 0.7845], ["O", 0.5665, 0.8661, 0.567], ["O", 0.7896, 0.2367, 0.8935], ["O", 0.7409, 0.8289, 0.6732], ["Hf", 0.9965, 0.4473, 0.7671], ["O", 0.2572, 0.5663, 0.5583], ["O", 0.9742, 0.7694, 0.6979], ["O", 0.0694, 0.9612, 0.6425], ["O", 0.4392, 0.8581, 0.7337], ["O", 0.414, 0.2405, 0.6993], ["Hf", 0.127, 0.4024, 0.855], ["O", 0.4392, 0.0952, 0.5973], ["O", 0.7451, 0.4985, 0.9456], ["O", 0.8905, 0.5861, 0.5479], ["O", 0.0319, 0.4207, 0.5311], ["O", 0.7672, 0.4639, 0.6139], ["O", 0.9518, 0.8266, 0.8478], ["Hf", 0.3634, 0.8186, 0.6706], ["Hf", 0.144, 0.6212, 0.9211], ["Hf", 0.5298, 0.4253, 0.8255], ["O", 0.2148, 0.0616, 0.9521], ["O", 0.5165, 0.5567, 0.5889], ["O", 0.0065, 0.5156, 0.8288], ["Hf", 0.9024, 0.4684, 0.6599], ["O", 0.1108, 0.2701, 0.6715], ["O", 0.6407, 0.1564, 0.4843], ["Hf", 0.1213, 0.1448, 0.9121], ["O", 0.351, 0.4057, 0.4838], ["O", 0.454, 0.2823, 0.5486], ["O", 0.2177, 0.2058, 0.507], ["O", 0.9947, 0.0076, 0.9042], ["Hf", 0.2607, 0.6932, 0.8234], ["O", 0.5207, 0.7146, 0.669], ["O", 0.7953, 0.079, 0.6657], ["O", 0.3288, 0.83, 0.6095], ["O", 0.6053, 0.2473, 0.652], ["O", 0.2445, 0.9906, 0.5487], ["O", 0.0364, 0.4946, 0.6154], ["O", 0.5843, 0.0624, 0.7212], ["Sc", 0.4739, 0.6149, 0.7247], ["O", 0.0948, 0.602, 0.4864], ["Hf", 0.6819, 0.8986, 0.6138], ["O", 0.7795, 0.113, 0.7941], ["Hf", 0.8173, 0.7194, 0.7303], ["O", 0.8235, 0.4303, 0.787], ["Hf", 0.8327, 0.5893, 0.8278], ["O", 0.0314, 0.5135, 0.7063], ["O", 0.14, 0.3489, 0.7924], ["O", 0.6258, 0.931, 0.7933], ["Hf", 0.8304, 0.0852, 0.9222], ["O", 0.6459, 0.5768, 0.8262], ["O", 0.5492, 0.4946, 0.6811], ["O", 0.2855, 0.5132, 0.9467], ["O", 0.4659, 0.2815, 0.9471], ["O", 0.5703, 0.6763, 0.9636], ["Hf", 0.1368, 0.6839, 0.7146], ["Hf", 0.295, 0.1676, 0.56], ["O", 0.815, 0.9299, 0.959], ["Hf", 0.8558, 0.4096, 0.5531], ["O", 0.4698, 0.04, 0.5152], ["Hf", 0.8309, 0.935, 0.8094], ["O", 0.2061, 0.3034, 0.9039], ["O", 0.5159, 0.5372, 0.5081], ["O", 0.0016, 0.0209, 0.5279], ["O", 0.6826, 0.0743, 0.5927], ["Hf", 0.8747, 0.3874, 0.922], ["O", 0.0302, 0.4824, 0.9122], ["Hf", 0.8102, 0.2855, 0.8264], ["Sc", 0.1026, 0.9212, 0.8499], ["O", 0.6729, 0.2515, 0.7427]]}, "definitions": "The barrier for holes is the channel's valence edge less the insulator's, and that for electrons is the insulator's conduction edge less the channel's. By our own rule, the glass's valence edge passes over one filled level for every 20 anions, which in oxides usually puts it 0.2 to 0.7 eV under the highest, and with nitrogen can put it further. Its conduction edge passes over up to as many empty levels that are spread over fewer than ten atoms.", "run_times": ["r²SCAN and HSE06 on the channel's crystal in our DFT code (8 atoms): 41 s on 16 vCPUs (AMD EPYC).", "melt, quench and vibrations of the glass with PET-MAD, 6 runs (106 atoms): 2,211 to 2,326 s each on 4 vCPUs (AMD EPYC).", "r²SCAN relaxation of the glass in our DFT code, 6 runs (106 atoms): 157 to 809 s each on 16 vCPUs (AMD EPYC, Intel Xeon).", "levels of the glass in our DFT code, once with HSE06 and twice with dielectric-dependent PBE0, 6 runs (106 atoms): 526 to 819 s each on 16 vCPUs (AMD EPYC, Intel Xeon).", "melt and quench of the insulator on the channel with PET-MAD, 10 runs (227 atoms): 1,003 to 1,336 s each on 16 vCPUs (AMD EPYC).", "r²SCAN relaxation of the stack in our DFT code, 10 runs (227 atoms): 254 to 584 s each on 16 vCPUs (Intel Xeon)."]}